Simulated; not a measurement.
{"formula": "HgCdS2", "space_group": "I-42d", "property": "second-order optical susceptibility", "method": {"name": "r²SCAN perturbation theory to third order, for the electrons at low frequency with the ions held, on the structure from r²SCAN+rVV10", "program": "The DFT code, with our own scripts for the figures over directions", "known_error": "The error of these figures isn't known, since our tests against measurement counted no such run."}, "notes": ["The response has local fields but no excitons, and keeps r²SCAN's own gap, which is about 0.7 eV on its k-mesh, though a mesh can miss the band edges.", "A direction in square brackets is a lattice vector's.", "The values leave out spin–orbit coupling.", "The remaining notes are on the crystal's structure and ground state.", "Without spin–orbit coupling, a narrow gap in r²SCAN+rVV10 of a compound of Sb, Te, Hg or Tl can be too wide as well as too narrow."], "caution": "Some of these results are doubtful; see the notes after them.", "structure": {"cell": {"a": 5.866, "c": 11.767}, "sites": [["Hg", "4a", 0, 0, 0], ["Cd", "4b", 0, 0, 0.5], ["S", "8d", 0.2535, 0.25, 0.125]], "relaxed_in": "r²SCAN+rVV10", "starting_structure": "a calculated one from the Alexandria database"}, "values": {"powder_d_pm_per_V": null, "largest_d_with_pump_and_harmonic_polarised_alike_pm_per_V": null}, "ground_state": {"method": "r²SCAN+rVV10", "program": "dft", "energy_above_hull_meV_per_atom": 26, "magnetic_order": "none"}, "notes_on_the_results": {"notes": ["This run failed a check, so its figures are only in these notes, as calculated, and aren't given as values. In r²SCAN+rVV10 the least direct gap is only 0.62 eV, under our limit of 0.7 eV, below which a response of third order depends strongly on the gap, and may not be converged.", "d = χ⁽²⁾/2 in pm/V, with x, y and z along a, b and c: d₁₄ = +55.3, and symmetry gives the rest.", "Kurtz and Perry's root mean square over orientations, as for a powder, is 46.7 pm/V. With the pump and its harmonic polarised alike, d reaches 63.9 pm/V, along [221].", "The electrons' refractive index at low frequency is 2.698 for light polarised across c and 2.708 along it. Miller's ratio, the powder's d over the cube of the mean susceptibility of 6.30, is 0.187 pm/V. The run bounds its own numerical error at 0.04 pm/V in an entry of d."]}, "run_times": {"this_property": ["r²SCAN DFPT Raman tensors and χ⁽²⁾ with their ground state (8 atoms, 4×4×4 k-mesh, 7×7×7 k-mesh for the density and further k-points of its own for the field's response): 4.2 min on 16 vCPUs (Intel Xeon)."]}}